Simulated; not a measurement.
{"formula": "HfZr3O8", "space_group": "P1", "property": "point defect", "of": {"defect": "Zr vacancy", "site": ["Zr", "1a", 0.0015, 0.4996, 0.5627]}, "method": {"name": "HSE06 supercell at one k-point, with the atoms relaxed from where r²SCAN left them after a search in PBEsol, and corrected for its size, with r²SCAN's changes of energy in a larger supercell of 192 atoms", "program": "VASP 6.6.1, with our DFT code for the band gap and the permittivities, and pydefect 0.10.1 for the correction", "known_error": "This sort of defect wasn't checked systematically, but donors' levels deeper than 0.1 eV were 0.3 eV from measured ones on average, and anion vacancies' 0.5 eV; those tests had no larger supercell and no relaxation in the hybrid."}, "notes": ["Only the nearest neighbours are listed, so longer bonds may be left out. An element's sites are numbered in the order in which the structure lists them.", "The remaining notes are on the crystal's structure and ground state.", "The gap in r²SCAN is typically 20 to 30% too narrow, by our tests."], "caution": "Some of these results are doubtful; see the notes after them.", "values": {"host_band_gap_eV": 5.56, "stable_charges": null, "transition_levels": [{"charges": "+4/+3", "above_valence_band_eV": null, "below_conduction_band_eV": null}, {"charges": "+3/0", "above_valence_band_eV": null, "below_conduction_band_eV": null}, {"charges": "0/-1", "above_valence_band_eV": 1.68, "below_conduction_band_eV": 3.88}, {"charges": "-1/-2", "above_valence_band_eV": 1.79, "below_conduction_band_eV": 3.77}, {"charges": "-2/-4", "above_valence_band_eV": 1.94, "below_conduction_band_eV": 3.62}]}, "structure": {"cell": {"a": 5.062, "b": 5.088, "c": 5.276, "alpha": 89.92, "beta": 89.98, "gamma": 89.85}, "sites": [["Hf", "1a", 0, 0, 0], ["Zr", "1a", 0.0015, 0.4996, 0.5627], ["Zr", "1a", 0.534, 0.9992, 0.501], ["Zr", "1a", 0.5339, 0.4999, 0.0624], ["O", "1a", 0.1996, 0.8585, 0.6688], ["O", "1a", 0.2, 0.3551, 0.8999], ["O", "1a", 0.3337, 0.8597, 0.1672], ["O", "1a", 0.3392, 0.361, 0.4006], ["O", "1a", 0.732, 0.7508, 0.8025], ["O", "1a", 0.7329, 0.2495, 0.7626], ["O", "1a", 0.8059, 0.7519, 0.3005], ["O", "1a", 0.807, 0.2502, 0.261]], "relaxed_in": "r²SCAN", "starting_structure": "an ordered model of a disordered alloy, made by putting other elements into a structure from the Materials Project or the Crystallography Open Database and relaxing it with the learned potential PET-OMat"}, "ground_state": {"method": "r²SCAN", "program": "our DFT code", "energy_above_hull_meV_per_atom": 18, "magnetic_order": "none"}, "notes_on_the_results": {"notes": ["Charges from +4 to −4 were calculated, in a supercell of 96 atoms whose images lie 10.6 Å apart. There, at one mean-value k-point, away from Γ, VASP relaxed 274 defect structures with PBEsol, and then, with r²SCAN, the best at each charge that the defect held. A relaxation stops, often at its first step in the second functional, once it is predicted to gain under 4 meV more in the first or 8 meV in the second, and that gain is counted. One that runs out of steps may have up to 50 meV left. The size correction (after Kumagai and Oba) uses a static permittivity of 21 to 27 by axis. Each of three sites of Zr had its own search through the charges. The numbers here are for the site Zr1, on which the defect costs least in r²SCAN, to within 0.1 eV, in mid-gap.", "VASP then relaxed the perfect cell and ten of the defect's structures in HSE06, on the same lattice. The perfect cell's atoms moved by up to 0.02 Å, which gained 0.04 eV, and the defect's structures were given the same moves beforehand. The valence-band top is the perfect cell's highest level, moved by r²SCAN's step from its k-point to the true top. The gap of 5.56 eV is HSE06's by our DFT code on r²SCAN's structure, plus the 0.02 eV by which relaxing widened it at the cell's k-point. These values leave out spin–orbit coupling, which hardly changes the ground state's gap.", "The study in r²SCAN has these doubts. At a charge of +3, but for the move of the valence-band top to HSE06's, holes are bound hardly more deeply than in the perfect crystal, if at all, and may lie on the host. So that charge isn't counted. The closed shell at a charge of +2 came out unstable beside a stable open one, from whose structure it wasn't started. So a lower form or spin of it may have been missed, and its energy and levels aren't settled. Whether a charge more positive than +2 is stable isn't known, since that turns on an energy that this method can't give. The hybrid started only from its structures, so a level beside a charge of +3 and +2 isn't settled here either.", "With r²SCAN, VASP also relaxed the states that are stable or nearly so in a larger supercell, of 192 atoms whose images lie 14.3 Å apart, and corrected them likewise. That changed their energies by +0.38 eV at +4, +0.26 eV at +3, +0.11 eV at +2, +0.03 eV at +1, +0.01 eV at 0, +0.03 eV at −1, +0.04 eV at −2, 0.00 eV at −3 and +0.08 eV at −4. HSE06 wasn't run in that cell, and its energies at those charges are given the same changes. A still larger cell might move a level by up to as much again, either way.", "As the Fermi level rises through the gap, the defect's charge seems to go from +4 to +3, then 0, then −1, then −2, then −4. (+4/+3) isn't settled, and came out 0.02 eV above the valence-band top and 5.54 eV below the conduction-band bottom. (+3/0) isn't settled, and came out 0.93 eV above the valence-band top and 4.63 eV below the conduction-band bottom. It takes more than one electron at once (negative U), and there the charge +2 lies 0.41 eV higher and +1 lies 0.21 eV higher. (0/−1) lies 1.68 eV above the valence-band top and 3.88 eV below the conduction-band bottom. (−1/−2) lies 1.79 eV above the valence-band top and 3.77 eV below the conduction-band bottom. (−2/−4) lies 1.94 eV above the valence-band top and 3.62 eV below the conduction-band bottom. It takes more than one electron at once (negative U), and there the charge −3 lies 0.14 eV higher.", "Counting from the valence-band top, the study from r²SCAN's energies, in HSE06's gap of 5.54 eV on r²SCAN's structure, has (+4/+3) at 0.08 eV; (+3/+1) at 0.84 eV; (+1/0) at 0.88 eV; (0/−1) at 1.51 eV; (−1/−2) at 1.72 eV; (−2/−4) at 1.78 eV. Not all of that study's levels are settled.", "At a charge of −4, its 7 nearest O (at first 2.04 to 2.28 Å away) move by 0.1 to 0.4 Å outwards. At a charge of −2, one O atom nearby moves 1.0 Å, and then has 1 O at 1.47 Å, while one other O atom moves 0.6 Å away from the site. At a charge of −1, with one unpaired electron and 93% of the atoms' spin on two O, one O atom nearby moves 1.1 Å, and then has 1 O at 1.34 Å, while one other O atom moves 0.7 Å away from the site. At a charge of 0, one O atom nearby moves 2.2 Å, into the empty site, and then has 2 O at 1.43 Å. At a charge of +3, with one unpaired electron and 80% of the atoms' spin on two O, one O atom nearby moves 2.9 Å, into the empty site, and then has 2 O at 1.30 to 1.37 Å, while one other O atom moves 1.5 Å, and 5 atoms have between them formed 3 O–O bonds of 1.30 to 1.45 Å.", "At a charge of +2 it can rearrange, but the best such structure that was found misses being stable by 0.41 eV where it comes nearest: one O atom nearby moves 2.8 Å, into the empty site, and then has 3 O at 1.41 to 1.44 Å.", "The defect's own relaxation in HSE06 gained 0.45 eV at +4, 0.16 eV at +3, 0.48 eV at +2, 0.14 eV at +1, 0.09 eV at 0, 0.05 eV at −1, 0.04 eV at −2, 0.03 eV at −3 and 0.02 eV at −4.", "The following capture's numbers are only for information, and aren't settled, since one of its two states isn't counted as stable. At a charge of −2 the defect can capture an electron from the conduction-band bottom, which frees 3.47 eV. The atoms then move, by 5.8 amu^½ Å in mass-weighted distance, and give 3.78 eV to phonons, which is more than that, so it gives off no light. Of that relaxation, 0.24 eV is the correction for the cell's size, mostly for the ions' polarisation beyond it. The motion and its forces are only those within the cell. By the forces that set off that motion, the phonons' mean energy is 28 meV, and so the Huang–Rhys factor is 133. The two states' parabolas cross 0.01 eV up, which is the classical barrier to capture without light. Any error in HSE06's gap passes into these energies. This capture is at the level (−2/−3), 2.08 eV above the valence-band top and 3.47 eV below the conduction-band bottom. That isn't among the levels above, since the state at a charge of −3 misses being stable by 0.14 eV where it comes nearest. In that state, with one unpaired electron and 74% of the atoms' spin on one O, its 7 nearest O (at first 2.04 to 2.28 Å away) move by 0.1 to 0.4 Å outwards.", "At a charge of +4 at least one starting structure didn't settle, or rearranged the whole cell, and is left out. At a charge of −2 or above, the vacancy's holes can bond the anions around it in many ways. So further starting structures brought those anions together, or moved one towards the empty site. The most promising new structures, if any, were also relaxed in r²SCAN, and count where it finds them clearly lower. A still lower one isn't ruled out. That near the valence-band top, and at so high a charge, (+4/+3) may not lie in the gap at all, given the error of the correction for the cell's size.", "The levels on the other sites are only for information, and are from r²SCAN's energies in the first supercell, counted from HSE06's valence-band top. On Zr2 it costs as much in mid-gap, and has (+4/+1) at 0.73 eV; (+1/0) at 1.11 eV; (0/−1) at 1.38 eV; (−1/−2) at 1.73 eV; (−2/−4) at 1.81 eV. On Zr3 it costs 0.07 eV more in mid-gap, and has (+2/+1) at 0.49 eV; (+1/0) at 1.21 eV; (0/−1) at 1.48 eV; (−1/−2) at 1.71 eV; (−2/−4) at 1.81 eV. Another site is within 0.1 eV of the cheapest somewhere in the gap, and its donor level may differ from the reported site's by over 0.25 eV, so the real crystal may have both sites' levels.", "The charge −1 is stable by only 0.06 eV, which is within this method's error, so it may not be stable at all. HSE06 often makes so wide a gap too narrow, by a few tenths of an eV or, in the widest, by over 2 eV, so levels may lie further from one edge or both than is given, and one just inside the true gap may be missed."]}, "run_times": {"this_property": ["Our DFT code, r²SCAN single point (12 atoms, 72 k-points): 7 s on 4 vCPUs (AMD EPYC 9R45).", "Our DFT code, HSE06 single point with band energies (12 atoms, 36 k-points, bands at 8 k-points): 76 s on 16 vCPUs (AMD EPYC).", "Our DFT code, r²SCAN single point with band energies (12 atoms, 128 k-points, bands at 4 k-points): 14 s on 4 vCPUs (Intel Xeon 6975P-C).", "Our DFT code, r²SCAN DFPT Γ-point phonons, permittivity and Born charges with their ground state (12 atoms, 72 k-points, further k-points of its own for the field's response): 3.4 min on 4 vCPUs (Intel Xeon Platinum 8259CL).", "pydefect, finite-size charge corrections, 293 runs: 2 to 4 s each on 4 vCPUs, summing to 14 min.", "Its runs, timed or not, include those on the perfect crystal, and the semilocal search for the defect's structures."]}}